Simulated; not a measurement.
{"formula": "Ag4CdSi2S7", "space_group": "Cc", "property": "point defect", "of": {"defect": "In on Cd's site"}, "method": {"name": "HSE06 supercell at one k-point, with the atoms held where r²SCAN left them after a search in PBEsol, and corrected for its size", "program": "VASP 6.6.1, with our DFT code for the band gap and the permittivities, and pydefect 0.10.1 for the correction"}, "notes": ["Charges from +1 to −1 were calculated, in a supercell of 84 atoms whose images lie 10.6 Å apart. There, at one mean-value k-point, away from Γ, VASP relaxed eleven defect structures with PBEsol, and then, with r²SCAN, the best at each charge that the defect held. A relaxation stops, often at its first step in the second functional, once it is predicted to gain under 4 meV more in the first or 8 meV in the second, and that gain is counted. One that runs out of steps may have up to 50 meV left. The size correction (after Kumagai and Oba) uses a static permittivity of 9.4 to 9.5 by axis.", "Only the nearest neighbours are listed, so longer bonds may be left out.", "The remaining notes are on the crystal's structure and ground state.", "r²SCAN puts Cu's and Ag's filled d levels too high, so such a compound's gap is typically 0.6 to 1.1 eV too narrow, and can close."], "caution": "Some of these results are doubtful; see the notes after them.", "structure": {"cell": {"a": 17.219, "b": 6.712, "c": 10.566, "beta": 93.35}, "sites": [["Ag", "4a", 0, 0.1034, 0], ["Ag", "4a", 0.0675, 0.2875, 0.3618], ["Ag", "4a", 0.219, 0.3033, 0.077], ["Ag", "4a", 0.2705, 0.1688, 0.46], ["Cd", "4a", 0.426, 0.1659, 0.1719], ["Si", "4a", 0.1362, 0.1856, 0.7157], ["Si", "4a", 0.3457, 0.3276, 0.7883], ["S", "4a", 0.0475, 0.3237, 0.8185], ["S", "4a", 0.1088, 0.1121, 0.1717], ["S", "4a", 0.1591, 0.3472, 0.5535], ["S", "4a", 0.2416, 0.1769, 0.8528], ["S", "4a", 0.3173, 0.3661, 0.2633], ["S", "4a", 0.3861, 0.1952, 0.6218], ["S", "4a", 0.4312, 0.2795, 0.9381]], "relaxed_in": "r²SCAN", "starting_structure": "a guess, made by putting other elements into another crystal's structure, and relaxing or resizing it with learned potentials"}, "values": {"host_band_gap_eV": 2.38, "stable_charges": [1, -1], "further_charges_may_be_stable": true, "transition_levels": [{"charges": "+1/-1", "above_valence_band_eV": 1.75, "below_conduction_band_eV": 0.63}]}, "ground_state": {"method": "r²SCAN", "program": "our DFT code", "energy_above_hull_meV_per_atom": 5, "magnetic_order": "none"}, "notes_on_the_results": {"notes": ["VASP then ran HSE06 on four of the defect's structures and on the perfect cell, with the atoms held. Those are the states that were stable in r²SCAN or might become so, and the hybrid hasn't tested any other charge. The valence-band top is the perfect cell's highest level, moved by r²SCAN's step from its k-point to the true top, and the gap of 2.4 eV is HSE06's by our DFT code.", "As the Fermi level rises through the gap, the defect's charge goes from +1 to −1. (+1/−1) lies 1.75 eV above the valence-band top and 0.63 eV below the conduction-band bottom. It takes more than one electron at once, but there the charge 0 lies 0.03 eV higher, so near that a negative U isn't shown.", "Counting from the valence-band top, the study from r²SCAN's energies, in the same gap, has (+1/0) at 1.54 eV; (0/−1) unsettled at 1.90 eV. That study's energy at a charge of 0 isn't plain r²SCAN's, whose self-interaction tends to spread a carrier. The trapped electron's energy is taken from its orbital, as calculated in the same structure without that carrier. Not all of that study's levels are settled.", "At a charge of +1, it has 4 S at 2.47 to 2.50 Å, where Cd had 4 S at 2.53 to 2.59 Å. At a charge of −1, it has 4 S at 2.83 to 2.89 Å and 1 Ag at 3.37 Å, where Cd had 4 S at 2.53 to 2.59 Å, and lies 0.5 Å off the site, and one S atom has moved 0.7 Å away from the defect's site.", "With self-interaction taken out, the study in r²SCAN traps an electron 0.84 eV from the conduction-band bottom, at a charge of 0. Methods can differ by half an eV or more on such a carrier, even on one structure."], "on_the_method": {"known_error": "Twenty donors' levels were 0.13 eV from measured ones on average, but the eight deeper than 0.1 eV were 0.3 off and the worst 1.2."}}, "run_times": {"this_property": ["Our DFT code, r²SCAN single point (28 atoms, 24 k-points): 44 s on 4 vCPUs (AMD EPYC).", "Our DFT code, HSE06 single point with band energies (28 atoms, 30 k-points, bands at 2 k-points): 7.4 min on 32 vCPUs (AMD EPYC).", "Our DFT code, r²SCAN single point with band energies (28 atoms, 36 k-points, bands at 4 k-points): 16 s on 16 vCPUs (AMD EPYC).", "Our DFT code, r²SCAN DFPT Γ-point phonons, permittivity and Born charges with their ground state (28 atoms, 24 k-points, further k-points of its own for the field's response): 5.5 min on 16 vCPUs (AMD EPYC).", "pydefect, finite-size charge corrections, 17 runs: 2 to 3 s each on 4 vCPUs, summing to 36 s.", "Its runs, timed or not, include those on the perfect crystal, and the semilocal search for the defect's structures."]}}